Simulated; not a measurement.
{"formula": "Fr4ZnBi2", "space_group": "C222_1", "property": "relaxed structure and formation energy", "method": {"name": "r²SCAN+rVV10", "program": "dft", "known_error": "On compounds with a large volume per atom in our tests, it missed measured formation enthalpies by 0.06 eV per atom and volumes by 1.7% on average."}, "notes": ["The values with spin–orbit coupling rest on a further run, with no atom moved. All the others leave it out.", "The hull is built from a list of measured and predicted phases of these elements, in the same method. Most of those were relaxed by a learned potential and then loosely by DFT, which in a few left the potential's cell as it was.", "A label such as Fr1 counts that element's sites, in the structure's order.", "Nearly all the compounds of Fr from which the hull is built are copies of like elements' compounds, so a missing competing phase is likelier than usual.", "Francium has no stable isotope, so this crystal is radioactive.", "Its two gaps alone don't show whether spin–orbit coupling has inverted the bands.", "Without spin–orbit coupling, the gap in r²SCAN+rVV10 of a compound of Pb, Bi or Po can be far wider than the real one, as it is in PbTe and Bi₂Te₃.", "With spin–orbit coupling a gap in r²SCAN+rVV10 is usually too narrow, unless the bands are inverted, so it needn't be nearer the real one than the gap without."], "caution": "Some of these results are doubtful; see the notes after them.", "values": {"formation_energy_eV_per_atom": -0.466, "energy_above_hull_meV_per_atom": 0, "band_gap_eV": 0.28, "gap_is_direct": false, "least_direct_gap_eV": 0.73, "density_g_per_cm3": 6.42, "volume_Å3_per_atom": 50.83, "magnetic_order": "none", "formation_energy_with_spin_orbit_eV_per_atom": -0.471, "band_gap_with_spin_orbit_eV": 0.12, "least_direct_gap_with_spin_orbit_eV": 0.33, "dimensions_of_bonding": 3, "is_polar": false, "nearest_neighbours_Å": {"Zn–Bi": 2.56, "Fr–Bi": 3.88, "Fr–Zn": 3.89}, "neighbours": {"Fr1": "6 Bi (2 at 4.30, 2 at 4.42 and 2 at 4.44 Å) and 8 Fr at 4.35 to 4.50 Å", "Fr2": "3 Zn (1 at 3.89 and 2 at 3.93 Å), 4 Bi (2 at 4.29 and 2 at 4.60 Å) and 8 Fr at 4.30 to 5.06 Å [2 more Bi at 5.11 Å]", "Fr3": "4 Bi at 3.88 to 3.96 Å, 7 Fr at 4.30 to 5.10 Å and 2 Zn at 4.31 and 4.62 Å [1 more Zn at 5.07 Å]", "Zn": "2 Bi at 2.56 Å (177° apart) and 5 Fr (1 at 3.89, 2 at 3.93 and 2 at 4.31 Å)", "Bi": "1 Zn at 2.56 Å and 8 Fr at 3.88 to 4.44 Å [1 more Fr at 4.60 Å]"}, "lowest_mixture_of_other_formulas": [{"formula": "Fr2Bi", "space_group": "Pnma", "share_of_atoms": 0.857, "formation_energy_eV_per_atom": -0.481, "structure_is_by_analogy": true}, {"formula": "Zn", "share_of_atoms": 0.143}], "energy_above_that_mixture_meV_per_atom": -53}, "structure": {"cell": {"a": 6.867, "b": 11.618, "c": 17.839}, "sites": [["Fr", "4a", 0.0836, 0, 0], ["Fr", "4b", 0, 0.9999, 0.25], ["Fr", "8c", 0.0757, 0.3338, 0.8899], ["Zn", "4b", 0, 0.335, 0.25], ["Bi", "8c", 0.0818, 0.3289, 0.1102]], "relaxed_in": "r²SCAN+rVV10", "before_relaxation": {"source": "a guess, made by putting other elements into another crystal's structure, with its cell estimated from like compounds, by learned potentials and a fit to DFT's volumes", "space_group": "C222_1", "cell": {"a": 6.907, "b": 11.791, "c": 18.726}, "sites": [["Fr", "4a", 0.0623, 0, 0], ["Fr", "4b", 0, 0.9982, 0.25], ["Fr", "8c", 0.0525, 0.3325, 0.8998], ["Zn", "4b", 0, 0.3338, 0.25], ["Bi", "8c", 0.0555, 0.3313, 0.1123]]}}, "notes_on_the_results": {"notes": ["DFT reaches this structure both by itself and after a learned potential has taken the relaxation's first steps. No distortion of lower symmetry was looked for, except any that an order of spins or orbitals brings, so the crystal may be unstable against one.", "With a gap as narrow as this crystal's, r²SCAN+rVV10 can put the wrong valley lowest, as it does in Ge.", "The formation energy is relative to bcc Fr (a calculated form, as the solid has never been made), hcp Zn and rhombohedral Bi.", "Another structure of this formula, one built by analogy with a form of Cs₄ZnBi₂, in space group R-3m, lies 9 meV per atom above the crystal.", "No moments survive from a start with parallel spins.", "The band gap is indirect, from a point near k = (0.32, 1, 0) to Γ. The least direct gap lies at Γ. Here k is in the reciprocal axes of the conventional cell."]}, "run_times": {"relaxation_and_ground_state": ["The learned potential PET-MAD, first guess at the structure, which DFT may not use (14 atoms): 10 s on 4 vCPUs (AMD EPYC).", "r²SCAN+rVV10 single point, 5 runs (14 atoms): from 89 s (24 k-points, light settings) to 3.2 min (24 k-points, spin-polarised, light settings) on 4 vCPUs (Intel Xeon), summing to 13 min.", "r²SCAN+rVV10 single point, 3 runs (14 atoms): from 24 s to 70 s (both of those: 96 k-points) on 16 vCPUs, summing to 2.3 min.", "r²SCAN+rVV10 relaxation, 4 runs (14 atoms): from 1.7 min (72 k-points, 2 steps) to 4.4 min (32 k-points, 11 steps) on 16 vCPUs, summing to 11 min.", "r²SCAN+rVV10 single point with band energies, 3 runs (14 atoms, 30 k-points): from 52 s (bands at 63 k-points) to 1.9 min (bands at 20 k-points) on 16 vCPUs, summing to 3.8 min.", "r²SCAN+rVV10+SOC single point with band energies, 2 runs (14 atoms, 24 k-points): 6.9 min (bands at 12 k-points) and 38 min (with a search for the band edges over many further k-points) on 16 vCPUs (Intel Xeon).", "Together these used 17 vCPU-hours."]}}